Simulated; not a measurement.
{"formula": "Al3CrS6", "space_group": "R3", "property": "surface energy and band edges", "of": {"face": "(1 0 -1 0)", "terminations": ["Al3CrS6, with Al3CrS6 at 1.73 Å beneath it as cut", "Al3CrS6, with Al3CrS6 at 1.73 Å beneath it as cut"]}, "method": {"name": "r²SCAN on a slab, with HSE06 for the band edges that are marked so", "program": "dft"}, "notes": ["The cut breaks 11.8 Al–S (2.38 to 2.44 Å) and 3.9 Cr–S (2.39 to 2.43 Å) bonds per nm², for the two new faces together.", "The slab's two sides end in the same planes, but their atoms may lie differently, so its energy and stress are their means, and any pair of numbers has one for each.", "The slab is bare and stoichiometric. A learned potential (PET-OMat) chose its cut and starting positions, from which r²SCAN relaxed it, with its middle held.", "The remaining notes are on the crystal's structure and ground state.", "r²SCAN can choose the wrong magnetic order, or give one to a crystal that really has none."], "caution": "Some of these results are doubtful; see the notes after them.", "values": {"mean_surface_energy_J_per_m2": null, "ionisation_energy_eV": null, "electron_affinity_eV": null}, "structure": {"cell": {"a": 6.009, "c": 16.947}, "sites": [["Al", "3a", 0, 0, 0], ["Al", "3a", 0, 0, 0.1782], ["Al", "3a", 0, 0, 0.4976], ["Cr", "3a", 0, 0, 0.8225], ["S", "9b", 0.0099, 0.3216, 0.0878], ["S", "9b", 0.0208, 0.6771, 0.5778]], "relaxed_in": "r²SCAN", "starting_structure": "a calculated one from the Alexandria database", "slab": {"atoms": 100, "thickness_A": 17.3, "surface_cell": {"a": 6.01, "b": 16.95, "gamma": 90.0}}}, "ground_state": {"method": "r²SCAN", "program": "dft", "energy_above_hull_meV_per_atom": 38, "magnetic_order": "antiferromagnetic"}, "notes_on_the_results": {"notes": ["The slab, or the cell that it's set against, may not have kept the crystal's state of spins and orbitals, since the slab has under a quarter of that cell's gap. So its figures are unreliable, and none is given as a value.", "The remaining notes are on the crystal's structure and ground state.", "Without a U, the gap in r²SCAN of a compound with moments on an open d shell can be several times too narrow."], "on_the_method": {"known_error": "None applies, since it gives no value."}}, "run_times": {"this_property": ["The learned potential PET-OMat, first guess at the structure, which DFT may not use (20 atoms): 7 s on 4 vCPUs (AMD EPYC).", "The learned potential PET-OMat, screening and relaxations of candidate slabs, 6 runs: from 54 s (at most 96 atoms, 1 face) to 5.5 min (at most 200 atoms, 2 faces) on 16 vCPUs, summing to 14 min.", "r²SCAN single point, 27 runs (spin-polarised): from 6 s (20 atoms, 40 k-points) to 20 min (120 atoms, 35 k-points, cell with vacuum) on 16 vCPUs, summing to 82 min.", "r²SCAN relaxation in a fixed cell, 5 runs (spin-polarised, cell with vacuum): from 52 s (40 atoms, 6 k-points, 7 steps) to 15 min (100 atoms, 18 k-points, 11 steps) on 16 vCPUs, summing to 22 min.", "r²SCAN single point with band energies, 3 runs (spin-polarised): from 7 s (20 atoms, 24 k-points, bands at 1 k-point) to 11 min (100 atoms, 36 k-points, bands at 17 k-points, cell with vacuum) on 16 vCPUs, summing to 13 min.", "HSE06 single point with band energies (20 atoms, 24 k-points, bands at 3 k-points, spin-polarised): 62 s on 16 vCPUs (AMD EPYC).", "HSE06 single point, 2 runs (spin-polarised, cell with vacuum): 2.6 min (40 atoms, 6 k-points) and 12 min (60 atoms, 8 k-points) on 16 vCPUs (AMD EPYC).", "Together these used 39 vCPU-hours.", "These runs were for 6 cuts of its faces together."]}}